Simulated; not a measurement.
{"formula": "TiO(SO4)", "space_group": "Pnma", "property": "quasiparticle band gap", "method": {"name": "G₀W₀ from r²SCAN with the DFT code's correction for the incomplete basis, without phonons or spin–orbit coupling", "program": "The DFT code, with the basis correction from", "known_error": "In our tests on 28 compounds of Ti, V or Cr, G₀W₀ from r²SCAN with the basis correction and the self-energy's diagonal alone missed 9 measured band gaps by 0.3 eV on average (by 6% in the median) and by 0.9 at worst, and was too wide in 7 and too narrow in 2. It lay from 0.27 eV below to 2.61 eV above the 19 measured optical gaps, which excitons can lower, and differed from them by 32% in the median. Spin–orbit coupling was included in 24 of those tests."}, "notes": ["Excitons absorb light below this gap: by some tens of meV in a covalent semiconductor, by up to several tenths of an eV in an oxide, and by 1 to 4 eV where molecular ions or separate groups, such as NO₂⁻ or VO₄³⁻, hold them.", "Coordinates of k are in the reciprocal axes of the conventional cell.", "The remaining notes are on the crystal's structure and ground state.", "A real form can lie above another if it is made at high pressure or temperature. DFT can also misrank two forms, as r²SCAN puts rutile above anatase, and hcp Co above bcc."], "caution": "The crystal's structure or ground state is in some doubt; see the notes after the results.", "structure": {"cell": {"a": 11.115, "b": 5.254, "c": 6.585}, "sites": [["Ti", "4c", 0.0563, 0.25, 0.1564], ["S", "4c", 0.3449, 0.25, 0.9768], ["O", "4a", 0, 0, 0], ["O", "4c", 0.2146, 0.25, 0.0205], ["O", "4c", 0.4081, 0.25, 0.1741], ["O", "8d", 0.1257, 0.5189, 0.3641]], "relaxed_in": "r²SCAN", "starting_structure": "a measured one from the Crystallography Open Database"}, "values": {"band_gap_eV": 4.17, "gap_type": "direct, or nearly so", "valence_top_at": "Γ", "conduction_bottom_at": "Γ", "least_direct_gap_eV": 4.17, "numerical_error_eV": 0.25, "quasiparticle_weight_at_valence_top": 0.73, "quasiparticle_weight_at_conduction_bottom": 0.73, "gap_between_the_same_states_in_r²SCAN_eV": 2.6, "gap_between_the_same_states_with_bare_exchange_eV": 14.9}, "ground_state": {"method": "r²SCAN", "program": "dft", "energy_above_hull_meV_per_atom": 6, "band_gap_eV": 2.6, "magnetic_order": "none"}, "notes_on_the_results": {"notes": ["Other k-points, in another valley or along a flat band, lie so near an edge in energy that whether the gap is direct is too close to tell. Taken at face value, the valence band is about as high at the zone-boundary point k = (0.5, 0, 0.5) as at Γ, and the conduction band is 0.03 eV higher at the zone-boundary point k = (0.5, 0, 0) than at Γ.", "On 18 k-points, with the screening and the empty bands cut off at 100 eV, G₀W₀'s gap is an unconverged 4.27 eV between the final edge states. Extrapolating the mesh, from 8 and 18 points, changes that by 0.00 eV. The DFT code's own correction for the incomplete basis, taken from two further runs on that finer mesh, one without it and one with it and with the program's own choice of bands and screening cutoff, changes it by −0.10 eV. An edge lies between the mesh's points, where the correction is interpolated. The numerical error is about ±0.25 eV, mostly from the basis. The basis's share of that error isn't measured for this crystal, but is taken as 40% of the correction, and at least 0.25 eV.", "The compact d levels of Ti converge very slowly with the basis in GW, so where they form a band edge, the gap rests on the DFT code's correction for that basis, and may be off by a few tenths of an eV. Its accuracy isn't established for Ti, where the error may be larger.", "As is usual, this G₀W₀ takes only the self-energy's diagonal, and linearises the quasiparticle equation. The weights Z are from the runs without the basis correction.", "The DFT code gives the quasiparticle levels and their correction for the basis, and our own scripts extrapolate them in k-points and interpolate them onto a denser mesh of k-points.", "The remaining notes are on the crystal's structure and ground state.", "Its volume ends 6% larger than in the measured structure from which it began, which is beyond the usual error.", "The crystal lies 6 meV per atom above another structure of this formula, one from the Materials Project in space group C2/c."]}, "run_times": {"this_property": ["G₀W₀@r²SCAN quasiparticle energies with their ground state (28 atoms, 8 k-points, 969 bands, 100 eV screening cutoff): 81 s on 4 vCPUs (AMD EPYC).", "G₀W₀@r²SCAN quasiparticle energies with their ground state (28 atoms, 18 k-points, 969 bands, 100 eV screening cutoff): 47 s on 16 vCPUs (AMD EPYC).", "r²SCAN single point with band energies (28 atoms, 24 k-points, bands at 7 k-points): 14 s on 4 vCPUs (AMD EPYC).", "G₀W₀@r²SCAN quasiparticle energies without the basis correction, with their ground state (28 atoms, 18 k-points, 969 bands, 100 eV screening cutoff): 2.4 min on 4 vCPUs (Intel Xeon).", "G₀W₀@r²SCAN quasiparticle energies with the basis correction, with their ground state (28 atoms, 18 k-points, 616 bands, 100 eV screening cutoff): 2.6 min on 4 vCPUs (Intel Xeon).", "Together these used 39 vCPU-minutes."]}}